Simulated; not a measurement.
{"material": "I4₁/amd YSi₂(001) on P-3m1 Sc₂C(0001)", "family": "joints between two conductors", "design": {"substrate": "Sc2C", "film": "YSi2", "fit": 1}, "method": "One abrupt interface between two stoichiometric slabs in vacuum, at 0 K, with the film strained to the substrate. Each crystal was relaxed beforehand in r²SCAN+rVV10 in VASP. The learned potential PET-MAD ranked its faces and endings, and with D3 chose the arrangement, and but for a ferromagnet set the film's thinning and inner displacements and each slab's far face, which DFT holds as they are. r²SCAN+rVV10 in our DFT code (PAW, 480 eV, dipole correction) relaxed up to 6 Å on each side of the interface, and the same atoms of each slab alone, for up to three pairs of endings. The values are those of the pair with the highest work of separation less what its two cuts cost in the potential.", "check_against_measurements": {"summary": "The works were compared with published values for 30 pairs. The 6 pairs of solid elements, whose values rest on estimated surface energies, were 0.27 J/m² off (root mean square), but the 24 of a metal on a carbide, nitride or boride, mostly measured as liquid drops and then raised by 28% (the median by which the solid metals' calculated surface energies exceed their liquids' measured surface tensions), were 1.3 J/m² too high on average, and their differences hardly beat predicting none (1.15 against 1.26 J/m²). The work functions of 41 faces, nearly all of elements, were 0.31 eV off, and 0.11 eV too low on average. Works between other compounds, and the distance, are unchecked. About a fifth of the library was added after this comparison: most of its magnets, ordered alloys and semimetals, every crystal of over 24 atoms, and those with Pr, Nd or a noble gas.", "properties": {"work of separation": {"bar": "missed, with an error in a change of 1.18 J/m², against a bar of 0.45 and 1.44 for predicting no change", "least_change_taken_as_resolved": "1.45 J/m²"}, "contact potential": {"bar": "missed, with an error in a change of 0.41 eV, against a bar of 0.30 and 0.82 for predicting no change", "least_change_taken_as_resolved": "0.45 eV"}}}, "warnings": ["Nothing tests whether the two crystals would react, or whether this interface could be grown. Other faces, endings or oxygen contents can give very different values."], "caution": "Some of these results are doubtful; see the notes after them.", "substrate": {"formula": "Sc2C", "space_group": "P-3m1", "lattice_lengths_A": [3.322, 3.322, 5.645], "face": "(0001)", "cells_in_the_ending": 1, "outer_planes_before_relaxing": "Sc, C at 1.2 Å, Sc at 2.5 Å", "bare_work_function_eV": 4.22}, "film": {"formula": "YSi2", "space_group": "I4_1/amd", "lattice_lengths_A": [3.953, 3.953, 14.593], "face": "(001)", "cells_in_the_ending": 1, "outer_planes_before_relaxing": "Si, Y at 1.2 Å, Si at 2.4 Å", "bare_work_function_eV": 4.56}, "fit": "3 cells of YSi₂(001) on 5 of Sc₂C(0001), with [1-10] along [1-100], in 47.8 Å² and 81 atoms; the film is strained by +2.9% and −0.9% in the plane and −1.3% along its normal", "values": {"work_of_separation_J_per_m2": 2.97, "shortest_distance_across_A": 2.68, "contact_potential_eV": 0.34}, "standard_errors": {}, "definitions": {"work_of_separation_J_per_m2": "The energy to part the interface into two relaxed slabs, with the film still strained.", "shortest_distance_across_A": "The shortest distance between an atom of the substrate and one of the film.", "contact_potential_eV": "The film's work function less the substrate's, on the bare faces that join."}, "search": ["the learned potential PET-MAD, with D3's dispersion, relaxed 32 placings, and has a work of separation of 3.08 J/m² for this one", "Sc₂C ends, before relaxing and in one cell of its face, in Sc, C at 1.2 Å, Sc at 2.5 Å", "YSi₂ ends, before relaxing and in one cell of its face, in Si, Y at 1.2 Å, Si at 2.4 Å"], "other_endings": [], "bonding": "shortest distance across 2.68 Å (Si–Sc, the film's atom first); contacts within 1.17 times their covalent radii and 0.7 Å of both atoms' shortest: Si–Sc 16.7 per nm² at 2.68–3.13 Å", "structure": {"cell_A": [[0.0, 5.754, 0.0], [-8.306, -2.877, 0.0], [0.0, 0.0, 43.2]], "symbols": "Sc C Sc Sc C Sc Sc C Sc Sc C Sc Sc C Sc Sc C Sc Sc C Sc Sc C Sc Sc C Sc Sc C Sc Sc C Sc Sc C Sc Sc C Sc Sc C Sc Sc C Sc Si Y Si Si Y Si Si Y Si Si Y Si Si Y Si Si Y Si Si Y Si Si Y Si Si Y Si Si Y Si Si Y Si Si Y Si", "substrate_atoms": 45, "positions_from_the_learned_potential_A": [[-4.97, 0.95, 7.45], [-6.63, -0.01, 8.61], [-6.63, 1.91, 9.88], [-4.98, 0.96, 12.9], [-6.64, -0.0, 14.14], [-6.64, 1.92, 15.37], [-5.01, 2.85, 18.38], [-6.65, 1.88, 19.62], [-6.71, -1.98, 20.85], [-1.65, 0.95, 7.45], [-3.31, -0.01, 8.61], [-3.31, 1.91, 9.88], [-1.66, 0.96, 12.9], [-3.32, -0.0, 14.14], [-3.32, 1.92, 15.37], [-1.64, 2.85, 18.38], [-3.33, 1.91, 19.53], [-3.33, 3.84, 20.78], [-3.31, 3.83, 7.45], [-4.97, 2.87, 8.61], [-4.97, -0.97, 9.88], [-3.32, 3.84, 12.9], [-4.98, 2.88, 14.14], [-4.98, -0.96, 15.37], [-3.33, -0.03, 18.37], [-5.0, -0.99, 19.58], [-4.95, 0.94, 20.84], [-6.63, -1.93, 7.45], [-8.29, 2.87, 8.61], [-8.29, -0.97, 9.88], [-6.64, -1.92, 12.9], [0.0, 0.0, 14.14], [-0.0, 1.92, 15.37], [-6.65, -0.04, 18.4], [-0.02, 1.88, 19.62], [-8.26, 0.9, 20.86], [-8.29, 0.95, 7.45], [-1.65, 2.87, 8.61], [-1.65, 4.79, 9.88], [-0.0, 3.84, 12.9], [-1.66, 2.88, 14.14], [-1.66, 4.8, 15.37], [-0.01, 5.72, 18.4], [-1.66, 4.76, 19.58], [-1.72, 0.95, 20.84], [-1.97, 1.0, 35.75], [-7.51, -1.88, 34.67], [-1.98, 1.01, 33.47], [-0.59, 2.44, 32.24], [-0.59, 5.32, 31.06], [-0.59, 2.45, 29.94], [-7.51, -1.88, 28.72], [-1.97, 1.0, 27.58], [-7.51, -1.86, 26.41], [-0.6, 5.33, 25.23], [-0.61, 2.45, 24.15], [-0.54, 5.4, 22.92], [-7.51, 1.0, 35.75], [-4.74, 1.0, 34.67], [-7.51, 1.01, 33.47], [-6.12, 2.44, 32.24], [-6.12, -0.43, 31.06], [-6.12, 2.45, 29.94], [-4.75, 1.0, 28.72], [-7.52, 1.01, 27.58], [-4.73, 0.98, 26.41], [-6.14, -0.42, 25.21], [-6.12, 2.46, 24.14], [-6.21, -0.32, 22.91], [-4.74, 3.88, 35.75], [-1.97, 3.88, 34.67], [-4.74, 3.89, 33.47], [-3.35, -0.43, 32.24], [-3.36, 2.44, 31.06], [-3.35, -0.43, 29.94], [-1.98, 3.88, 28.72], [-4.74, 3.87, 27.58], [-1.99, 3.86, 26.4], [-3.36, 2.41, 25.19], [-3.37, -0.49, 24.1], [-3.35, 2.2, 22.87]], "relaxed_positions_A": [[-4.97, 0.95, 7.45], [-6.63, -0.01, 8.61], [-6.63, 1.91, 9.88], [-4.98, 0.96, 12.9], [-6.64, 0.0, 14.14], [-6.64, 1.92, 15.37], [-5.0, 2.87, 18.38], [-6.63, 1.9, 19.65], [-6.68, -1.95, 20.85], [-1.65, 0.95, 7.45], [-3.31, -0.01, 8.61], [-3.31, 1.91, 9.88], [-1.66, 0.96, 12.9], [-3.32, 0.0, 14.14], [-3.32, 1.92, 15.37], [-1.65, 2.87, 18.38], [-3.32, 1.92, 19.56], [-3.32, 3.85, 20.79], [-3.31, 3.83, 7.45], [-4.97, 2.87, 8.61], [-4.97, -0.97, 9.88], [-3.32, 3.84, 12.9], [-4.98, 2.88, 14.14], [-4.98, -0.96, 15.37], [-3.32, -0.01, 18.37], [-4.98, -0.98, 19.61], [-4.95, 0.95, 20.83], [-6.63, -1.93, 7.45], [-8.29, 2.87, 8.61], [-8.29, -0.97, 9.88], [-6.64, -1.92, 12.9], [0.0, 0.0, 14.14], [0.0, 1.92, 15.37], [-6.65, -0.02, 18.4], [-0.01, 1.89, 19.66], [-8.25, 0.93, 20.86], [-8.29, 0.95, 7.45], [-1.65, 2.87, 8.61], [-1.65, 4.79, 9.88], [0.0, 3.84, 12.9], [-1.66, 2.88, 14.14], [-1.66, 4.8, 15.37], [0.0, 5.73, 18.41], [-1.65, 4.78, 19.61], [-1.71, 0.95, 20.84], [-1.99, 1.01, 35.75], [-7.52, -1.87, 34.66], [-1.99, 1.02, 33.46], [-0.6, 2.45, 32.24], [-0.6, 5.33, 31.05], [-0.6, 2.45, 29.94], [-7.53, -1.87, 28.72], [-1.99, 1.01, 27.56], [-7.52, -1.86, 26.41], [-0.61, 5.32, 25.24], [-0.62, 2.44, 24.2], [-0.57, 5.39, 22.96], [-7.53, 1.01, 35.75], [-4.76, 1.01, 34.66], [-7.53, 1.02, 33.46], [-6.14, 2.45, 32.24], [-6.14, -0.43, 31.05], [-6.14, 2.45, 29.94], [-4.76, 1.01, 28.72], [-7.53, 1.01, 27.57], [-4.75, 1.01, 26.4], [-6.15, -0.42, 25.21], [-6.13, 2.46, 24.2], [-6.23, -0.29, 22.92], [-4.76, 3.88, 35.75], [-1.99, 3.89, 34.66], [-4.76, 3.89, 33.46], [-3.37, -0.43, 32.24], [-3.37, 2.45, 31.05], [-3.37, -0.42, 29.94], [-1.99, 3.88, 28.72], [-4.75, 3.88, 27.57], [-2.01, 3.86, 26.4], [-3.37, 2.42, 25.16], [-3.39, -0.48, 24.18], [-3.35, 2.16, 22.87]], "largest_force_eV_per_A": 0.017}, "notes_on_the_results": {"warnings": ["The interface has rearranged, moving an atom of Sc in Sc₂C by 1.9 Å. The work includes that, and another search could end elsewhere."]}, "run_times": ["structure search with the learned potential PET-MAD and D3 (81 atoms): 142 s on 16 vCPUs (AMD EPYC).", "r²SCAN+rVV10 relaxation of a slab in our DFT code, 2 runs (36 to 81 atoms): 79 to 149 s each on 16 vCPUs (AMD EPYC).", "r²SCAN+rVV10 single point of a slab in our DFT code, 2 runs (36 to 81 atoms): 19 to 280 s each on 16 vCPUs (AMD EPYC, Intel Xeon).", "r²SCAN+rVV10 relaxation of a slab in our DFT code (45 atoms): 127 s on 16 vCPUs (AMD EPYC).", "r²SCAN+rVV10 single point of a slab in our DFT code (45 atoms): 264 s on 16 vCPUs (Intel Xeon)."]}